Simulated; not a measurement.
{"formula": "C15H22O3", "space_group": "P1", "property": "refractive index and optical absorption", "method": {"name": "r²SCAN+rVV10 by independent particles, moved to HSE06's gap, without excitons, local fields, phonons or spin–orbit coupling", "program": "dft", "known_error": "In our tests on three crystals of molecules or rare-gas atoms the refractive index was 6 to 9% too high, partly because their relaxed cells are denser than the measured ones."}, "notes": ["Local fields, which are strong in a molecule or a molecular ion, would lower the index most along its bonds, and can halve the birefringence, though they hardly changed a carbonate's.", "The onsets rest on HSE06's gap, which is too narrow in such crystals, and leave out excitons, which lower a real edge and so take back much of that error, or reverse it. In our two tests, that gap lay 0.3 and 0.4 eV above the measured edge of absorption.", "Coordinates of k are in the reciprocal axes of the conventional cell.", "The remaining notes are on the crystal's structure and ground state.", "In a crystal of molecules, the gap in r²SCAN+rVV10 was typically 35 to 45% narrower than by G₀W₀ in our tests."], "structure": {"cell": {"a": 6.005, "b": 6.628, "c": 8.562, "alpha": 105.57, "beta": 90.78, "gamma": 90.38}, "sites": [["C", "1a", 0, 0, 0], ["C", "1a", 0.0178, 0.6292, 0.3758], ["C", "1a", 0.06, 0.337, 0.5766], ["C", "1a", 0.1662, 0.4672, 0.7333], ["C", "1a", 0.1951, 0.4644, 0.343], ["C", "1a", 0.2165, 0.3215, 0.4379], ["C", "1a", 0.3421, 0.4517, 0.2149], ["C", "1a", 0.3869, 0.1718, 0.4095], ["C", "1a", 0.431, 0.0256, 0.5136], ["C", "1a", 0.5042, 0.2984, 0.1814], ["C", "1a", 0.5262, 0.1625, 0.2791], ["C", "1a", 0.6083, 0.8713, 0.9265], ["C", "1a", 0.672, 0.2513, 0.0484], ["C", "1a", 0.7152, 0.0154, 0.2216], ["C", "1a", 0.7569, 0.0306, 0.0471], ["H", "1a", 0.0248, 0.0169, 0.8776], ["H", "1a", 0.016, 0.7166, 0.5037], ["H", "1a", 0.0205, 0.1818, 0.591], ["H", "1a", 0.046, 0.7409, 0.3051], ["H", "1a", 0.057, 0.8454, 0.0038], ["H", "1a", 0.1054, 0.1158, 0.0838], ["H", "1a", 0.1147, 0.5081, 0.9645], ["H", "1a", 0.198, 0.6278, 0.7256], ["H", "1a", 0.3065, 0.0334, 0.6064], ["H", "1a", 0.3276, 0.4019, 0.7535], ["H", "1a", 0.4517, 0.5955, 0.0565], ["H", "1a", 0.4388, 0.8629, 0.4403], ["H", "1a", 0.4334, 0.9107, 0.951], ["H", "1a", 0.5928, 0.0626, 0.5758], ["H", "1a", 0.6041, 0.2563, 0.93], ["H", "1a", 0.6429, 0.8807, 0.803], ["H", "1a", 0.6799, 0.8548, 0.2251], ["H", "1a", 0.7796, 0.6044, 0.9029], ["H", "1a", 0.8102, 0.3644, 0.0753], ["H", "1a", 0.8646, 0.0669, 0.2975], ["H", "1a", 0.8507, 0.5613, 0.3453], ["H", "1a", 0.9014, 0.406, 0.5551], ["O", "1a", 0.023, 0.468, 0.8651], ["O", "1a", 0.316, 0.5881, 0.1206], ["O", "1a", 0.6307, 0.6612, 0.9353]], "relaxed_in": "r²SCAN+rVV10", "starting_structure": "a measured one from the Crystallography Open Database"}, "values": {"refractive_index_at_long_wavelengths": 1.67, "electronic_permittivity": 2.78, "refractive_index_at_589_nm": 1.7, "refractive_index_at_589_nm_by_polarisation": {"at 53° from a": 1.55, "at 36° from b": 1.76, "at 33° from c": 1.77}, "birefringence_at_long_wavelengths": 0.19, "birefringence_at_589_nm": 0.215, "abbe_number": 31, "onset_of_direct_absorption_at_1_per_μm_eV": 4.92, "onset_above_band_gap_eV": 0.03, "onset_of_direct_absorption_at_10_per_μm_eV": 4.99, "direct_absorption_at_589_nm_per_μm": 0, "efficiency_of_an_ideal_solar_cell_0.5_μm_thick_by_direct_absorption_percent": 0.0}, "ground_state": {"method": "r²SCAN+rVV10", "program": "dft", "energy_above_hull_meV_per_atom": 113, "magnetic_order": "none"}, "notes_on_the_results": {"notes": ["Every transition is moved up by 0.81 eV, which makes the least direct gap 4.92 eV, as in HSE06. The band gap in HSE06 is 4.88 eV, and without phonons nothing is absorbed between the two.", "The transition across r²SCAN+rVV10's least direct gap, at the zone-boundary point k = (0.5, 0, −0.5), is allowed: its Kane energy 2|p|²/m is 1.32 eV, as a mean over polarisations.", "Some polarisation reaches 1 per μm at 4.92 eV, and at 5.55 eV all of them do, a spread of 0.63 eV. The first polarisation lies at 35° from a and the last at 49° from a, 83° apart.", "Up to 12 eV, the mean ε₂, smoothed by 0.1 eV, has a peak of 5.2 at 5.6 eV.", "The remaining notes are on the crystal's structure and ground state.", "Its volume ends 5% smaller than in the measured structure from which it began. The calculation leaves out thermal and zero-point expansion."]}, "run_times": {"this_property": ["HSE06 single point with band energies (40 atoms, 18 k-points, bands at 6 k-points): 19 s on 16 vCPUs (AMD EPYC).", "r²SCAN+rVV10 single point with independent-particle optics (40 atoms, 60 k-points, 137 bands, k·p interpolation between the k-points): 34 s on 16 vCPUs (AMD EPYC).", "r²SCAN+rVV10 single point with independent-particle optics (40 atoms, 60 k-points, 1 k-point for the optics, 58 empty bands): 23 s on 16 vCPUs (AMD EPYC).", "Together these used 20 vCPU-minutes."]}}